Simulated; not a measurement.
{"formula": "Ca3OsO6", "space_group": "P2_1/c", "property": "dielectric response", "method": {"name": "PBEsol+U (U = 2.5 eV on Os) perturbation theory, at 0 K, in its magnetic order", "program": "dft", "known_error": "In our tests of PBEsol on magnetic insulators, nearly all with a U, the electronic permittivity was typically 17% above the measured one (17 crystals, whose mean errors ran from 5 to 40%), and the static one typically 15% off, mostly too high, and at worst by about 43% (19, many measured at room temperature), but no tested crystal had a moment on a 4d or 5d metal."}, "notes": ["The indices and the reflectance, at normal incidence, hold well below the gap and above the vibrations, and the polarisability is by Clausius and Mossotti's relation. A single permittivity is a mean over directions, and the single index and the reflectance follow from the mean electronic permittivity. The principal indices are listed lowest first, and the birefringence is their spread.", "Tensors have x along a and y in the plane of a and b, and a Born tensor is that of the atom at its site's listed position, with a row for each direction of the field. An element's sites are numbered in the structure's order.", "The listed frequencies are harmonic, at Γ and transverse, with each degenerate set given once. Stability away from Γ wasn't calculated.", "The values leave out spin–orbit coupling.", "The remaining notes are on the crystal's structure and ground state.", "The measured crystal that matches it was made under high pressure, and may be only metastable at normal pressure.", "The magnetic orders were compared without spin–orbit coupling, which is strong on Os, and can change which is lowest.", "r²SCAN can choose the wrong magnetic order, or give one to a crystal that really has none."], "caution": "Some of these results are doubtful; see the notes after them.", "structure": {"cell": {"a": 5.531, "b": 5.797, "c": 9.658, "beta": 124.6}, "sites": [["Ca", "2a", 0, 0, 0], ["Ca", "4e", 0.2249, 0.0614, 0.7447], ["Os", "2d", 0.5, 0, 0.5], ["O", "4e", 0.1603, 0.1811, 0.4434], ["O", "4e", 0.2654, 0.7261, 0.4321], ["O", "4e", 0.3889, 0.0478, 0.2745]], "relaxed_in": "r²SCAN", "starting_structure": "a measured one from the Crystallography Open Database"}, "values": {"static_permittivity": 25.8, "electronic_permittivity": 12.3, "ionic_permittivity": 13.6, "refractive_index": 3.51, "principal_refractive_indices": [2.497, 3.736, 4.085], "birefringence": 1.588, "reflectance_below_the_gap": 0.309, "electronic_polarisability_Å3_per_formula_unit": 23.7, "static_permittivity_tensor": [[20.9, 0, 3.8], [0, 25.2, 0], [3.8, 0, 31.4]], "electronic_permittivity_tensor": [[9.51, 0, 4.85], [0, 14.0, 0], [4.85, 0, 13.4]], "born_charges_e": [{"site": "Ca1", "mean": 3.06, "tensor": [[2.91, 0.32, -0.48], [-0.57, 3.16, 0.08], [0.37, 0.03, 3.12]]}, {"site": "Ca2", "mean": 2.43, "tensor": [[2.45, -0.15, 0.18], [0.41, 2.5, 0.24], [-0.12, 0.08, 2.34]]}, {"site": "Os", "mean": 6.61, "tensor": [[6.47, 0.96, 0.14], [0.84, 6.65, 1.09], [0.38, 0.26, 6.7]]}, {"site": "O1", "mean": -2.39, "tensor": [[-3.14, 0.98, -0.21], [0.95, -2.5, 0.11], [-0.61, 0.17, -1.54]]}, {"site": "O2", "mean": -2.47, "tensor": [[-2.13, -1.05, -0.49], [-1.29, -3.3, -0.31], [-0.39, -0.58, -1.97]]}, {"site": "O3", "mean": -2.41, "tensor": [[-1.87, -0.02, 0.69], [0.16, -1.6, 0.02], [0.73, 0.34, -3.74]]}], "infrared_active_frequencies_cm-1": [78, 94, 115, 143, 154, 157, 167, 197, 204, 213, 235, 235, 264, 272, 276, 284, 285, 302, 307, 335, 357, 360, 369, 392, 411, 423, 441, 562, 567, 578, 590, 591, 622], "permittivity_that_each_adds": [0.0, 1.78, 0.06, 0.08, 1.25, 0.69, 0.14, 1.36, 1.18, 0.11, 0.01, 0.75, 0.77, 0.18, 0.21, 0.04, 0.04, 0.13, 0.15, 0.15, 0.81, 0.22, 0.56, 0.68, 0.11, 0.05, 0.0, 0.58, 0.72, 0.51, 0.02, 0.22, 0.02], "other_optical_frequencies_cm-1": [118, 119, 140, 179, 182, 195, 215, 236, 239, 241, 279, 287, 369, 388, 408, 418, 421, 435, 519, 577, 585, 604, 678, 752], "highest_polar_longitudinal_frequency_cm-1": 683}, "ground_state": {"method": "r²SCAN", "program": "dft", "energy_above_hull_meV_per_atom": 0, "magnetic_order": "antiferromagnetic"}, "notes_on_the_results": {"notes": ["In r²SCAN the gap is under 0.3 eV, so the crystal was relaxed again in PBEsol+U, with a U of 2.5 eV on Os. These results are for that crystal, and the structure that is given is the one from which it began. The new cell is 1.3% smaller, and its gap on the k-mesh is 0.33 eV.", "The k-mesh may be coarse for the vibrations. It wasn't refined further, since a small error in their forces would change the static permittivity by under 4%.", "The least direct gap is only 0.42 eV in PBEsol+U, whose gaps are usually too narrow, so the electronic permittivity and the figures that grow with it may be too large. In our tests r²SCAN's ε∞ was 7% above measurement in GaAs, but 29% in Cu₂O, whose band edge has d states.", "Of the 13.6 that the ions add to the mean permittivity, 1.78 comes from the vibration at 94 cm⁻¹ (kinetic energy 60% Os, 26% O and 14% Ca), 1.36 from that at 197 cm⁻¹ (67% Ca, 17% O and 17% Os) and 1.25 from that at 154 cm⁻¹ (75% Ca and 15% O). The polar vibrations' mean frequency, weighted by what each adds and taken over inverse squares, is 179 cm⁻¹.", "The lowest optical vibration's kinetic energy is 55% Os, 25% O and 19% Ca, and the highest one's 100% O.", "With so narrow a gap the electronic permittivity can be far off.", "The structure's symmetry forbids piezoelectricity.", "A separate calculation in HSE06, on the structure that is given, gave a mean electronic permittivity of 4.76. HSE06 was usually the nearer to measurement in our tests on magnets, so this record's electronic permittivity and indices may be too high by more than its known error says. But with so narrow a gap HSE06's can be far off too.", "The remaining notes are on the crystal's structure and ground state.", "The ground state's band edges weren't searched for again with spin–orbit coupling, so its gap with that may be too wide.", "Without a U, the gap in r²SCAN of a compound with moments on an open d shell can be several times too narrow."]}, "run_times": {"this_property": ["PBEsol+U single point, 6 runs (40 atoms, 16 k-points, spin-polarised): 24 to 36 s each on 4 vCPUs (AMD EPYC), summing to 3.2 min.", "PBEsol+U single point, 2 runs (40 atoms, spin-polarised): 30 s (80 k-points) and 49 s (96 k-points) on 16 vCPUs (AMD EPYC).", "PBEsol+U search for the lowest filling of the orbitals (40 atoms, 9 k-points, spin-polarised, light settings): 4.1 min on 4 vCPUs (AMD EPYC).", "PBEsol+U relaxation (40 atoms, 36 k-points, spin-polarised, 6 steps): 23 s on 16 vCPUs (AMD EPYC).", "PBEsol+U single point with band energies, 3 runs (40 atoms, 80 k-points, spin-polarised): from 30 s (bands at 10 k-points) to 93 s (bands at 108 k-points) on 16 vCPUs (AMD EPYC), summing to 3.0 min.", "PBEsol+U DFPT Γ-point phonons, permittivity and Born charges with their ground state (40 atoms, 80 k-points, further k-points of its own for the field's response, spin-polarised): 22 min on 16 vCPUs (AMD EPYC).", "Together these used 7.7 vCPU-hours."]}}